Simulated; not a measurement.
{"formula": "YNbN2", "space_group": "P6_3/mmc", "property": "Seebeck coefficient against doping and temperature", "of": {"carriers": "holes"}, "method": {"name": "Boltzmann equation at a constant relaxation time, on r²SCAN's bands with spin–orbit coupling", "program": "The DFT code and BoltzTraP2 26.3.1", "known_error": "In our tests on six undoped semimetals at 300 K, it had the wrong sign in four, and missed the measured coefficients by 9 to 177 μV/K. In later tests with the DFT code on ScAs and WSi₂, whose bands overlap by over 1 eV, it had the right signs, and missed their small coefficients by up to 7 μV/K. In our tests on 18 doped crystals with gaps under 1 eV in r²SCAN, it missed 76 measured coefficients by 24 μV/K in the median, and nine in ten by under 100. Our checks add no k-points between the lines that a note describes, so a value can occasionally be off by several times what they show, above all where many bands cross near an edge, as in a supercell."}, "notes": ["Each mass is that of one parabolic band with as many holes and the same conductivity or Seebeck coefficient. Those are of the holes alone, and count the undoped crystal's own among them.", "The values without an axis are for grains of all orientations side by side.", "While one sign of carrier conducts, the coefficient depends on how the relaxation time changes with energy, and not on its length. The second set of values has scattering in proportion to the density of states, which in doped crystals missed measurements by more, nearly always falling short, and sometimes had the wrong sign.", "Doping only moves the Fermi level in the static crystal's bands, which is crude at 10²¹ per cm³. Phonon drag and polarons are left out, and whether the crystal can be so doped or so heated isn't calculated."], "caution": "Some of these results are doubtful; see the notes after them.", "structure": {"cell": {"a": 3.188, "c": 11.062}, "sites": [["Y", "2a", 0, 0, 0], ["Nb", "2c", "1/3", "2/3", 0.25], ["N", "4f", "1/3", "2/3", 0.632]], "relaxed_in": "r²SCAN", "starting_structure": "a calculated one, made by putting other elements into a structure from the Materials Project or the Crystallography Open Database and relaxing it with the learned potential PET-OMat"}, "values": {"net_doping_per_cm3": [1e+18, 1e+19, 1e+20, 1e+21], "seebeck_coefficient_microvolt_per_K": {"300 K": [115, 114, 37, null], "600 K": [31, 92, 73, null], "900 K": [1, 32, 98, null]}, "seebeck_coefficient_with_scattering_by_density_of_states_microvolt_per_K": {"300 K": [153, 63, 2, null], "600 K": [105, 91, 14, null], "900 K": [81, 78, 29, null]}, "seebeck_coefficient_by_axis_microvolt_per_K": {"a": {"300 K": [170, 114, 35, null], "600 K": [106, 130, 70, null], "900 K": [75, 93, 99, null]}, "c": {"300 K": [-322, 92, 62, null], "600 K": [-289, -220, 113, null], "900 K": [-257, -238, null, null]}}, "conductivity_over_relaxation_time_1e18_per_ohm_m_s": {"300 K": [0.54, 2.0, 11, null], "600 K": [2.2, 2.7, 11, null], "900 K": [4.6, 4.8, 10, null]}, "conductivity_over_relaxation_time_by_axis_1e18_per_ohm_m_s": {"a": {"300 K": [0.72, 2.9, 16, null], "600 K": [2.7, 3.6, 15, null], "900 K": [5.3, 5.8, 14, null]}, "c": {"300 K": [0.18, 0.19, 2.1, null], "600 K": [1.2, 0.87, 2.2, null], "900 K": [3.0, 2.6, 2.5, null]}}, "undoped_seebeck_coefficient_microvolt_per_K": {"300 K": 65, "600 K": 22, "900 K": -3}, "undoped_seebeck_coefficient_with_scattering_by_density_of_states_microvolt_per_K": {"300 K": 165, "600 K": 106, "900 K": 81}, "undoped_seebeck_coefficient_by_axis_microvolt_per_K": {"a": {"300 K": 152, "600 K": 101, "900 K": 72}, "c": {"300 K": -354, "600 K": -292, "900 K": -259}}, "undoped_conductivity_over_relaxation_time_1e18_per_ohm_m_s": {"300 K": 0.46, "600 K": 2.2, "900 K": 4.6}, "undoped_conductivity_over_relaxation_time_by_axis_1e18_per_ohm_m_s": {"a": {"300 K": 0.57, "600 K": 2.6, "900 K": 5.3}, "c": {"300 K": 0.24, "600 K": 1.3, "900 K": 3.1}}, "undoped_carriers_of_each_sign_per_cm3": {"300 K": 1.5e+18, "600 K": 8.9e+18, "900 K": 2.3e+19}, "fermi_level_below_the_valence_band_top_eV": {"300 K": [0.01, 0.07, 0.27, null], "600 K": [0.03, 0.06, 0.26, null], "900 K": [0.05, 0.07, 0.23, null]}, "conductivity_mass_in_electron_masses": {"300 K": [0.13, 0.15, 0.25, null], "600 K": [0.17, 0.18, 0.26, null], "900 K": [0.22, 0.23, 0.29, null]}, "seebeck_mass_in_electron_masses": {"300 K": [0.19, 0.2, 0.27, null], "600 K": [0.22, 0.23, 0.27, null], "900 K": [0.25, 0.26, 0.29, null]}, "highest_power_factor_over_relaxation_time_1e10_W_per_m_K2_s": {"300 K": 2.5, "600 K": 6.2, "900 K": 10}, "doping_at_that_power_factor_per_cm3": {"300 K": 1e+19, "600 K": 5e+19, "900 K": 5e+20}, "seebeck_coefficient_at_that_power_factor_microvolt_per_K": {"300 K": 114, "600 K": 95, "900 K": 63}, "with_a_coefficient_of_at_least_100_microvolt_per_K": {"highest_power_factor_over_relaxation_time_1e10_W_per_m_K2_s": {"600 K": 6.1, "900 K": 9.2}, "doping_at_that_power_factor_per_cm3": {"600 K": 4e+19, "900 K": 9e+19}, "seebeck_coefficient_at_that_power_factor_microvolt_per_K": {"600 K": 101, "900 K": 100}}, "gap_of_these_bands_eV": 0.07}, "ground_state": {"method": "r²SCAN", "program": "dft", "energy_above_hull_meV_per_atom": 0, "magnetic_order": "none"}, "notes_on_the_results": {"notes": ["The undoped crystal's own electrons and holes change the coefficient by 10 μV/K or more up to 10¹⁸ per cm³ at 300 K, up to 10¹⁹ at 600 K and up to 10²⁰ at 900 K, and the second set's often at heavier doping and lower temperature too. Those values hang on the gap, and on giving electrons and holes the same relaxation time. r²SCAN usually makes a gap too narrow. HSE06 gives these bands a gap of 0.35 eV.", "The bands have a gap of 0.07 eV, against a gap of 0.07 eV without spin–orbit coupling. A narrow gap or an overlap can change much with the method, and these results with it.", "Within 0.3 eV of their top, the valence bands have maxima at Γ (one valley).", "The sums count the calculated bands' states within 1.2 eV of the band edges, with BoltzTraP2's limit on the Fermi function's argument (fd._FD_XMAX) set to 60. For the second set, our script finds the mean squared velocity at each energy in bins of 0.005 meV, on up to eight randomly shifted k-meshes.", "BoltzTraP2 interpolated the bands from 334 k-points that symmetry leaves distinct, and misses further points near the edges by about 2 meV. The crystal's lattice planes lie up to 11.1 Å apart, so each k-point near a band edge was put on a line of 16 across the zone, at right angles to those planes. As a check, the sums were repeated with lines of half as many, and with a Fourier series that is smoother from one line to the next, and on a coarser mesh of the interpolated bands, each time with other random shifts. That changes the given tables of Seebeck coefficients and conductivities by 5% or less, with a coefficient's size taken as at least 86 μV/K and at most 500. Any that it changes by over 5%, or doesn't give, is null, as is an axis's coefficient wherever its conductivity is. So is any mass or power factor that rests on one, or itself changes by over 10%, or whose best doping isn't settled.", "The undoped values hang on the gap, and the coefficient above all on the assumption that electrons and holes have the same relaxation time. At 900 K the two sets disagree even in its sign, so the bands alone don't settle it.", "A Seebeck coefficient is also null where the Fermi level would lie over 0.5 eV beyond the gap, which wasn't calculated.", "The highest power factor is sought among the dopings of 10¹⁷ to 10²¹ per cm³ that give the coefficient the carriers' own sign, and leave the Fermi level within 0.5 eV of the gap. At 900 K it is still rising at one of those limits. At 600 and 900 K its coefficient is under 100 μV/K in size, so the carriers' own conduction of heat would leave a poor thermoelectric.", "The remaining notes are on the crystal's structure and ground state.", "In r²SCAN, a gap as narrow as this crystal's is often half the real one, or less."]}, "run_times": {"this_property": ["r²SCAN+SOC single point with band energies, 4 runs (8 atoms, 676 k-points): from 7 s (bands at 9 k-points) to 18 s (bands at 57 k-points) on 16 vCPUs, summing to 53 s.", "r²SCAN+SOC single point with band energies (8 atoms, 676 k-points, bands at 207 k-points): 2.3 min on 4 vCPUs (Intel Xeon).", "BoltzTraP2, band interpolation and Boltzmann transport, 4 runs (8 atoms, 6 bands): from 28 s to 76 s (both of those: 334 irreducible k-points) on 4 vCPUs (AMD EPYC), summing to 3.5 min.", "BoltzTraP2, band interpolation and search for valleys (8 atoms, 6 bands, 133 irreducible k-points): 19 s on 4 vCPUs (AMD EPYC).", "Together these used 39 vCPU-minutes."]}}